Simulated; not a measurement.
{"formula": "Na4Ga3Ge3O12I", "space_group": "P-43n", "property": "spin–orbit splittings at the band edges", "method": {"name": "r²SCAN with spin–orbit coupling", "program": "dft", "known_error": "In our tests on 11 semiconductors with no atom heavier than tellurium, r²SCAN's split-off energies were typically 5% under the measured ones (in Carrier and Wei, arXiv:cond-mat/0403409), while its gaps are usually too narrow, and its spin splittings have had only one test against measurement (Sakano et al., arXiv:1205.3005)."}, "notes": ["The bands, and so the gap, were made self-consistent with spin–orbit coupling, with no atom moved.", "The remaining notes are on the crystal's structure and ground state.", "The gap in r²SCAN is typically 20 to 30% too narrow, by our tests.", "With spin–orbit coupling a gap in r²SCAN is usually too narrow, so it needn't be nearer the real one than the gap without."], "caution": "The crystal's structure or ground state is in some doubt; see the notes after the results.", "structure": {"cell": {"a": 9.261}, "sites": [["Na", "8e", 0.1888, 0.1888, 0.1888], ["Ga", "6c", 0.25, 0.5, 0], ["Ge", "6d", 0.25, 0, 0.5], ["O", "24i", 0.0729, 0.3584, 0.6484], ["I", "2a", 0, 0, 0]], "relaxed_in": "r²SCAN", "starting_structure": "a calculated one from the Materials Cloud three-dimensional crystals database, as copied in the data set Massive Atomic Diversity"}, "values": {"r²SCAN_gap_without_the_coupling_eV": 3.53, "r²SCAN_gap_with_the_coupling_eV": 3.27, "valence_top_at": "Γ", "conduction_bottom_at": "Γ", "valence_spin_splitting_meV": 0, "conduction_spin_splitting_meV": 0, "conduction_spin_splitting_coefficient_α_eV_Å": "under 0.05"}, "ground_state": {"method": "r²SCAN", "program": "dft", "energy_above_hull_meV_per_atom": 0, "magnetic_order": "none"}, "notes_on_the_results": {"notes": ["Without the coupling, neither edge is a threefold level that lies clear of the other bands, so no split-off energy is given.", "Spins at the valence edge: the band's two branches lie within 1 meV of each other. At Γ the level is fourfold, or nearly, so no one linear coefficient describes it.", "Spins at the conduction edge: the band's two branches lie within 1 meV of each other. Near Γ they have no splitting that is linear in k, or one with a coefficient under 0.05 eV Å.", "The remaining notes are on the crystal's structure and ground state.", "The ground state's band edges weren't searched for again with spin–orbit coupling, so its gap with that may be too wide."]}, "run_times": {"this_property": ["r²SCAN+SOC single point with band energies (46 atoms, 3×3×3 k-mesh, with a search for the band edges over many further k-points): 3.5 min on 16 vCPUs (AMD EPYC)."]}}